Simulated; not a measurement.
{"formula": "Cs2AgP", "space_group": "Cmcm", "property": "band gap", "method": {"name": "HSE06, without phonons or spin–orbit coupling, but for the values that name the coupling", "program": "dft", "known_error": "In our tests on 80 compounds of Cu or Ag, HSE06 missed the measured gap by 0.35 eV on average, and was usually too narrow."}, "notes": ["Coordinates of k are in the reciprocal axes of the conventional cell."], "values": {"band_gap_eV": 1.58, "gap_type": "direct", "valence_top_at": "Γ", "conduction_bottom_at": "Γ", "least_direct_gap_eV": 1.58, "band_gap_with_spin_orbit_eV": 1.57}, "structure": {"cell": {"a": 10.896, "b": 7.937, "c": 6.251}, "sites": [["Cs", "8g", 0.1709, 0.3566, 0.25], ["Ag", "4a", 0, 0, 0], ["P", "4c", 0, 0.7638, 0.25]], "relaxed_in": "r²SCAN+rVV10", "starting_structure": "a calculated one, made by putting other elements into a structure from the Materials Project or the Crystallography Open Database and relaxing it with the learned potential PET-OMat"}, "ground_state": {"method": "r²SCAN+rVV10", "program": "dft", "energy_above_hull_meV_per_atom": 0, "band_gap_eV": 1.13, "magnetic_order": "none"}, "notes_on_the_results": {"notes": ["The conduction bands are as low at the zone-boundary point k = (0.5, 0.5, 0), to within 0.01 eV.", "The gap with spin–orbit coupling is HSE06's, less the 0.01 eV that the coupling takes from the gap in r²SCAN on this structure."]}, "run_times": {"this_property": ["HSE06 single point with band energies (8 atoms, 64 k-points, bands at 1 k-point): 30 s on 16 vCPUs (Intel Xeon).", "r²SCAN single point, 2 runs (8 atoms): 11 s (36 k-points) and 18 s (144 k-points) on 4 vCPUs (Intel Xeon).", "r²SCAN single point with band energies, 2 runs (8 atoms, 36 k-points): 11 s (bands at 53 k-points) and 14 s (bands at 19 k-points) on 4 vCPUs.", "r²SCAN+SOC single point with band energies (8 atoms, 36 k-points, with a search for the band edges over many further k-points): 5 s on 16 vCPUs (AMD EPYC).", "Together these used 13 vCPU-minutes.", "Of these, the runs added for a study of the band edges with spin–orbit coupling (methods run: r²SCAN, r²SCAN+SOC) used 4.9 vCPU-minutes.", "A calculation may also rest on runs that weren't added for it."]}}